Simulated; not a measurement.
{"formula": "Cs2NaYF6", "space_group": "Fm-3m", "property": "Seebeck coefficient against doping and temperature", "of": {"carriers": "electrons"}, "method": {"name": "Boltzmann equation at a constant relaxation time, on HSE06's bands with spin–orbit coupling, as our own script fitted them to its levels and r²SCAN's", "program": "The DFT code and BoltzTraP2 26.3.1", "known_error": "In our only tests with gaps over 1 eV in r²SCAN, on three oxides and TiCoSb, whose gaps reach 2.2 eV, it fell short of all 14 measured coefficients, typically by a third."}, "notes": ["BoltzTraP2 interpolated the bands from 36 k-points that symmetry leaves distinct, and misses further points near the edges by about 3 meV.", "Each mass is that of one parabolic band with as many electrons and the same conductivity or Seebeck coefficient.", "While one sign of carrier conducts, the coefficient depends on how the relaxation time changes with energy, and not on its length. The second set of values has scattering in proportion to the density of states, which in doped crystals missed measurements by more, nearly always falling short, and sometimes had the wrong sign.", "Doping only moves the Fermi level in the static crystal's bands, which is crude at 10²¹ per cm³. Phonon drag and polarons are left out, and whether the crystal can be so doped or so heated isn't calculated.", "The remaining notes are on the crystal's structure and ground state.", "The gap of a halide in r²SCAN is typically 25 to 35% too narrow, by our tests."], "caution": "Some of these results are doubtful; see the notes after them.", "values": {"net_doping_per_cm3": [1e+18, 1e+19, 1e+20, 1e+21], "seebeck_coefficient_microvolt_per_K": {"300 K": [-392, -202, -63, null], "600 K": [-482, -287, -115, null], "900 K": [-536, -339, -157, null]}, "seebeck_coefficient_with_scattering_by_density_of_states_microvolt_per_K": {"300 K": [-342, -159, -41, null], "600 K": [-433, -240, -79, null], "900 K": [-485, -290, -114, null]}, "conductivity_over_relaxation_time_1e18_per_ohm_m_s": {"300 K": [0.061, 0.61, 5.9, null], "600 K": [0.059, 0.59, 5.7, null], "900 K": [0.058, 0.58, 5.6, null]}, "fermi_level_above_the_conduction_band_bottom_eV": {"300 K": [-0.05, 0.02, 0.17, null], "600 K": [-0.16, -0.03, 0.15, null], "900 K": [-0.29, -0.1, 0.13, null]}, "conductivity_mass_in_electron_masses": {"300 K": [0.46, 0.47, 0.48, null], "600 K": [0.47, 0.48, 0.49, null], "900 K": [0.49, 0.49, 0.5, null]}, "seebeck_mass_in_electron_masses": {"300 K": [0.45, 0.45, 0.46, null], "600 K": [0.46, 0.46, 0.46, null], "900 K": [0.46, 0.46, 0.47, null]}, "highest_power_factor_over_relaxation_time_1e10_W_per_m_K2_s": {"300 K": 2.8, "600 K": 7.7, "900 K": 15}, "doping_at_that_power_factor_per_cm3": {"300 K": 3e+19, "600 K": 7e+19, "900 K": 4e+20}, "seebeck_coefficient_at_that_power_factor_microvolt_per_K": {"300 K": -127, "600 K": -137, "900 K": -79}, "with_a_coefficient_of_at_least_100_microvolt_per_K": {"highest_power_factor_over_relaxation_time_1e10_W_per_m_K2_s": {"900 K": 14}, "doping_at_that_power_factor_per_cm3": {"900 K": 3e+20}, "seebeck_coefficient_at_that_power_factor_microvolt_per_K": {"900 K": -101}}, "gap_of_these_bands_eV": 9.23}, "structure": {"cell": {"a": 9.025}, "sites": [["Cs", "8c", 0.25, 0.25, 0.25], ["Na", "4a", 0, 0, 0], ["Y", "4b", 0.5, 0.5, 0.5], ["F", "24e", 0.2589, 0, 0]], "relaxed_in": "r²SCAN", "starting_structure": "a calculated one from the Materials Project"}, "ground_state": {"method": "r²SCAN", "program": "dft", "energy_above_hull_meV_per_atom": 0, "magnetic_order": "none"}, "notes_on_the_results": {"notes": ["The bands are r²SCAN's, corrected by a fit to HSE06's own levels at 36 k-points. Near the edges the fit misses a point that is left out of it by about 10 meV, on average.", "The bands have a gap of 9.23 eV, against a gap of 8.08 eV in r²SCAN with spin–orbit coupling.", "Within 0.3 eV of their bottom, the conduction bands have minima at Γ (one valley).", "A null Seebeck coefficient at one doping is where the Fermi level would lie over 0.5 eV beyond the gap, which wasn't calculated.", "The highest power factor is sought among the dopings of 10¹⁷ to 10²¹ per cm³ that give the coefficient the carriers' own sign, and leave the Fermi level within 0.5 eV of the gap. At 900 K its coefficient is under 100 μV/K in size, so the carriers' own conduction of heat would leave a poor thermoelectric."]}, "run_times": {"this_property": ["r²SCAN+SOC single point with band energies, 2 runs (10 atoms, 4×4×4 k-mesh): 5 s (bands at 16 k-points) and 12 s (bands at 34 k-points) on 16 vCPUs (AMD EPYC).", "r²SCAN+SOC single point with band energies, 3 runs (10 atoms, 4×4×4 k-mesh): from 8 s (bands at 4 k-points) to 13 s (bands at 10 k-points) on 4 vCPUs (AMD EPYC), summing to 32 s.", "Gaussian-process model of a hybrid's correction to the bands, 3 runs: 1 s each on 4 vCPUs (Intel Xeon), summing to 3 s.", "HSE06+SOC single point with band energies, 2 runs (10 atoms, 3×3×3 k-mesh, light settings): 41 s (bands at 9 k-points) and 70 s (bands at 23 k-points) on 16 vCPUs (AMD EPYC).", "BoltzTraP2, band interpolation and Boltzmann transport (10 atoms, 21 bands, 36 irreducible k-points): 9 s on 4 vCPUs (Intel Xeon).", "BoltzTraP2, band interpolation and search for valleys (10 atoms, 21 bands, 36 irreducible k-points): 2 s on 4 vCPUs (Intel Xeon).", "Together these used 37 vCPU-minutes."]}}